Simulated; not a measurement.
{"formula": "Sr3CoTi2O9", "space_group": "P-3m1", "property": "band gap", "method": {"name": "HSE06, without phonons or spin–orbit coupling", "program": "dft", "known_error": "In our tests on 44 magnetic insulators of 3d metals, HSE06 missed the measured gap, mostly an edge of absorption, by 0.7 eV on average, and was usually too wide."}, "notes": ["Whether the gap is direct is judged in the zone of the magnetic cell, which is twice as large as the crystal's primitive cell and folds its bands.", "The remaining notes are on the crystal's structure and ground state.", "r²SCAN+U can choose the wrong magnetic order, or give one to a crystal that really has none."], "structure": {"cell": {"a": 5.451, "c": 6.68}, "sites": [["Sr", "1a", 0, 0, 0], ["Sr", "2d", "1/3", "2/3", 0.3374], ["Co", "1b", 0, 0, 0.5], ["Ti", "2d", "1/3", "2/3", 0.829], ["O", "3e", 0.5, 0, 0], ["O", "6i", 0.1631, 0.8369, 0.6624]], "relaxed_in": "r²SCAN+U (U = 2.3 eV on Co and 1.4 eV on Ti)", "starting_structure": "a calculated one from the Alexandria database"}, "values": {"band_gap_eV": 2.13, "gap_type": "indirect", "least_direct_gap_eV": 2.29, "sizes_of_the_largest_moments_within_atomic_spheres_μB": {"Co": 0.99}}, "ground_state": {"method": "r²SCAN+U", "program": "dft", "energy_above_hull_meV_per_atom": 24, "band_gap_eV": 1.18, "magnetic_order": "antiferromagnetic"}, "run_times": {"this_property": ["HSE06 single point with band energies (30 atoms, 24 k-points, bands at 6 k-points, spin-polarised): 3.6 min on 16 vCPUs (AMD EPYC)."]}}